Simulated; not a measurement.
{"formula": "U2Fe3Si5", "space_group": "Ibam", "property": "magnetic ground state among collinear orders", "method": {"name": "r²SCAN", "program": "dft", "known_error": "On compounds of Ce, Yb and the actinides in our tests, it told rightly whether a magnet has a net moment or is an antiferromagnet in 29 of 41, and gave moments to 30 of 43 that have no magnetic order."}, "notes": ["The moments are spins alone, and a site's is that within a sphere whose radius is about 0.4 of its atom's shortest bond.", "A label such as Fe1 counts that element's sites, in the structure's order.", "The values with spin–orbit coupling rest on a further run, with no atom moved and the spins started along c. All the others leave it out.", "r²SCAN puts the magnetic metals Cr, Fe and Co too low in energy beside many of their compounds, so one that has been made can seem unstable, most of all where that element is among its competing phases.", "A partly filled 5f shell has several states in r²SCAN, and a calculation can end in one that is up to 0.1 eV per atom above the lowest, with another gap and another ranking of the magnetic orders. In our tests, r²SCAN's volumes for metals with moments on uranium ran from 4% too small to 7% too large. An order of the 5f electrons can distort a crystal far more here than it really does: in our tests it strained a cubic one by 3.5%.", "The moments on uranium are the spins alone, without the orbital moment, which opposes the spin and is usually as large or larger. The real moments on uranium, and their order, may be quite different, and in many such metals they vanish.", "DFT can miss strong correlation in the 5f bands of uranium, so the real states at the Fermi level may be quite different.", "r²SCAN can give a metal moments that are too large, or that the real one lacks, and can choose the wrong order."], "caution": "Some of these results are doubtful; see the notes after them.", "values": {"magnetic_order": "antiferromagnetic", "kind_of_order_is_decided_in_this_method": true, "net_moment_μB_per_formula_unit": 0.0, "site_moments_μB": {"U": [2.1, -2.1, 2.05, -2.05], "Fe1": [1.17, -1.17, 0.88, -0.88], "Fe2": [1.74, -1.74, 1.66, -1.66]}, "with_spin_orbit": {"sizes_of_spin_moments_μB": {"U": 1.89, "Fe": {"from": 0.93, "to": 1.72}}}, "without_it_on_the_same_k_points": {"sizes_of_spin_moments_μB": {"U": 2.07, "Fe": {"from": 0.88, "to": 1.75}}}, "list_of_orders": [{"order": "spins opposed in all of the Fe1–Fe1 pairs at 2.72 Å, all of the Fe2–U pairs at 2.97 Å and none at 3.52 Å", "energy_meV_per_magnetic_atom": -18.9}, {"order": "the ground state's order (spins opposed in all of the Fe1–Fe1 pairs at 2.72 Å, 5/6 of the Fe2–U pairs at 2.97 Å and none at 3.52 Å)", "energy_meV_per_magnetic_atom": -15.1}, {"order": "spins opposed in all of the Fe1–Fe1 pairs at 2.72 Å, 2/3 of the Fe2–U pairs at 2.97 Å and none at 3.52 Å", "energy_meV_per_magnetic_atom": -9.2}, {"order": "spins opposed in none of the Fe1–Fe1 pairs at 2.72 Å, all of the Fe2–U pairs at 2.97 Å and all at 3.52 Å (0.2 to 1.6 μB on Fe)", "energy_meV_per_magnetic_atom": 0}, {"order": "Fe opposed to U (spins opposed in none of the Fe1–Fe1 pairs at 2.72 Å, all of the Fe2–U pairs at 2.97 Å and all at 3.52 Å)", "energy_meV_per_magnetic_atom": 23}]}, "structure": {"cell": {"a": 9.437, "b": 11.712, "c": 5.435}, "sites": [["U", "8j", 0.2274, 0.3639, 0], ["Fe", "4a", 0, 0, 0.25], ["Fe", "8j", 0.0964, 0.6455, 0], ["Si", "4b", 0.5, 0, 0.25], ["Si", "8g", 0, 0.21, 0.25], ["Si", "8j", 0.163, 0.0941, 0]], "relaxed_in": "r²SCAN", "starting_structure": "a calculated one from the Materials Project"}, "ground_state": {"method": "r²SCAN", "program": "dft", "energy_above_hull_meV_per_atom": 8}, "notes_on_the_results": {"notes": ["By their coarse meshes of k-points, the list's energies can be several meV off.", "The crystal's relaxation began in space group C2/c with 20 atoms in the primitive cell, and ended within 0.03 Å of the higher symmetry of space group Ibam.", "The crystal lies 8 meV per atom above another structure of this formula, one from the Materials Project in space group Ibam too but with its atoms arranged differently.", "Spins are opposed in all of the Fe1–Fe1 pairs at 2.72 Å and in all of the Fe2–U pairs at 2.99 Å.", "This is the lowest state found from 88 collinear starts. The list's distances and energies, per U or Fe atom, are from rougher runs with fewer k-points, on the structure relaxed from parallel spins. With the two compared states relaxed and with the full k-points, this state lies 23 meV per U or Fe atom below the state that parallel spins led to. The order that is lowest in the list ends 2.0 meV per U or Fe atom above this one. Some spins of a parallel start turned over by themselves, so there is no relaxed parallel state to compare with. One of the rougher runs did end with its spins parallel (0.2 to 1.0 μB on Fe), at +92 on the list's scale. The list leaves out further states, from −8.9 up.", "In its magnetic order, a distortion shifts atoms by up to 0.03 Å, which is averaged out in the structure that is given."]}}